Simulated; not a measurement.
{"formula": "Y3Pd8Zn", "space_group": "R3m", "property": "optical response and colour of a metal", "method": {"name": "r²SCAN", "program": "dft", "known_error": "In our tests on 21 metals, its reflectance near 633 nm missed the measured one by 4 percentage points in the median, but by 19 to 28 in copper, TiN and AuAl₂, and in an earlier test by 38 in VN."}, "notes": ["The spectrum is that of independent particles, without local fields or spin–orbit coupling. The free electrons' damping isn't calculated, but taken as 0.1 eV. The transitions between bands are smeared by 0.1 eV, and their lifetimes, which would smooth peaks and dips, are left out.", "A reflectance is a flat surface's at normal incidence, and the colour is that of its mirror reflection in daylight. They and ε are means over polarisations. The film is free-standing and has that mean ε, and the sunlight is AM1.5G. The sphere is far smaller than the wavelength, and a value for a range is a mean over photon energy. The dip is the lowest clear local minimum from 390 to 750 nm, and its place is only rough.", "The lowest plasmon is taken as the first energy at which ε₁ rises through zero with an ε₂ under 2, or under 5 if that zero is sharp. The strongest peak of energy loss can lie far higher. Over 8 eV ε₁ often grazes zero, so the plasmon can be many eV wide, and another zero could have counted. Its energy hasn't been tested against measurement."], "values": {"unscreened_plasma_energy_of_free_electrons_eV": 3.16, "least_unscreened_plasma_energy_over_polarisations_eV": 3.1, "polarisation_of_plasmon_and_onset": "none, as they are those of the mean ε", "lowest_plasmon_eV": 9.66, "interband_onset_eV": null, "reflectance_percent": {"450 nm": 56, "550 nm": 58, "633 nm": 53, "650 nm": 52}, "permittivity_at_633_nm": {"ε1": 3.7, "ε2": 22}, "dip_in_reflectance": {"wavelength_nm": 680, "reflectance_percent": 51}, "interband_ε2": {"0.5 eV": 72, "0.75 eV": 57, "1 eV": 42, "1.25 eV": 28, "1.5 eV": 21, "2 eV": 23, "3 eV": 11, "5 eV": 6.9}, "colour_CIELAB": {"L*": 80, "a*": -2, "b*": 1, "C*": 3}, "sunlight_absorbed_by_an_opaque_piece_percent": 41, "daylight_through_a_10_nm_film_percent": 20, "width_of_hyperbolic_range_eV": 0.0, "absorption_of_a_small_sphere_in_water_um2_per_um3": {"400 to 700 nm": 16, "700 to 1350 nm": 5.7}, "mean_interband_ε2_from_800_to_2500_nm": 42}, "structure": {"cell": {"a": 5.358, "c": 26.273}, "sites": [["Y", "3a", 0, 0, 0], ["Y", "3a", 0, 0, 0.1309], ["Y", "3a", 0, 0, 0.5229], ["Pd", "3a", 0, 0, 0.3199], ["Pd", "3a", 0, 0, 0.8202], ["Pd", "9b", 0.1664, 0.8336, 0.4037], ["Pd", "9b", 0.1681, 0.8319, 0.9034], ["Zn", "3a", 0, 0, 0.6486]], "relaxed_in": "r²SCAN", "starting_structure": "a guess, made by putting other elements into a known structure and scaling its cell"}, "ground_state": {"method": "r²SCAN", "program": "dft", "energy_above_hull_meV_per_atom": 146, "magnetic_order": "none"}, "notes_on_the_results": {"notes": ["The free electrons' plasma energy is 3.16 eV (3.2 across c and 3.1 along c). The mean ε₁ first rises through zero at 1.68 eV, but with an ε₂ of 19 that is too damped to count as a plasmon. The lowest zero that is sharp, or has little loss, is the plasmon at 9.66 eV.", "Up to 8 eV, the mean ε₂ of the transitions between bands has a local peak of 24 at 2.1 eV. It is already over 1 at 0.3 eV, the lowest energy that is looked at, so no onset is given. A clear window, in which it stays under 1 just above the plasmon, is looked for only where the plasmon lies under 5 eV.", "The absorption of a small sphere of it in water has no strong, clear peak between 0.5 and 5 eV, but rises to 69 μm² per μm³ by 5 eV. The sphere's plasmon needs ε₁ near −3.5 and a small ε₂.", "From 1.64 eV to 1.72 eV, ε₁ is negative for one polarisation and positive for another, and that is the widest of several such stretches. But to count as hyperbolic it has to be larger in size than ε₂ in both, and no such range is 0.05 eV wide. Within that stretch it comes nearest at 1.69 eV, where ε is 0.99 + 20i across c and −1.1 + 17i along c."]}, "run_times": {"this_property": ["r²SCAN single point with independent-particle optics (12 atoms, 256 k-points, 215 bands, k·p interpolation between the k-points): 2.9 min on 4 vCPUs (AMD EPYC)."]}}